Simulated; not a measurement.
{"material": "amorphous SiO₂/largely crystalline HfO₂ with an oxide layer of Al", "family": "dipole layers between amorphous silica and largely crystalline hafnia", "design": {"dopant": "Al", "codopant": null, "share": 50}, "added_cations_1e14_per_cm2": {"Al": 7.26}, "method": "Learned potentials made this structure. NEP89 quenched the two films, and PET-MAD relaxed them, and then, with every mass set to 25 u, melted the middle of the stack at 5000 K, held it at 3200 K for 4.5 ps, cooled it to 1400 K in 9 ps and then to 100 K, and relaxed it. r²SCAN at 500 eV (PAW, Γ point, dipole correction) then relaxed it for up to 12 steps, towards 0.12 eV/Å. Atoms tagged 0 stayed where the potentials put them, and those tagged 2 moved as one body. The undoped stacks' and crystalline oxides' values were calculated beforehand in the DFT code, with the same PAW files. A threshold shift is the vacuum step of a blank, which is the same stack with a layer of HfO₂, less this stack's.", "check_against_measurements": "This method missed its check: for six elements, differences between mean shifts were 0.32 V off, where 0.25 was allowed and predicting no change gives 0.44. That supports a large change's direction, and not its size. The other quantities are unchecked. Measured with Al alone, in other stacks: +40 mV for each 10¹⁴/cm² (Suarez-Segovia et al., IEEE Electron Device Letters), and +0.12 V for 0.56 nm of its oxide (Zheng et al., IEEE Transactions on Electron Devices, 2022).", "limits": "There is no silicon channel, gate metal or fixed charge, and the layer was put at the interface by hand. The potentials have no explicit long-range electrostatics. PET-MAD's energies favour large dipoles more than r²SCAN's do, so it probably exaggerates differences between layers. The slab's free faces can set its gap. The melt's height is fixed by an assumed volume for each oxide, which the added thickness mostly repeats.", "note": "This is one small glass. Its step scatters from glass to glass by 0.6 to 1.2 V, depending on the layer, so only the mean of many is a prediction. A state's shares are as the DFT code divides it among the atoms, and another division would give other shares.", "zero_of_the_shifts": "The blank only adds HfO₂ to HfO₂, which should shift nothing, yet its vacuum step lies 0.26 ± 0.05 V from that of the stack with no layer, for an unknown cause. So the zero of these shifts is unsure by about that much, and those from the blank were mostly more negative than the measured ones.", "threshold_shift_of_all_cells_V": {"mean": 0.183, "standard_error": 0.08, "cells": 128, "mean_from_the_stack_with_no_layer": 0.448}, "r2SCAN": {"vacuum_step_hafnia_less_silica_eV": -2.45, "slab_gap_eV": 3.442, "highest_filled_state_shares": {"O": 0.95, "Si": 0.02, "Hf": 0.01, "Al": 0.02}, "lowest_empty_state_shares": {"O": 0.39, "Si": 0.0, "Hf": 0.61, "Al": 0.0}, "threshold_shift_V": 1.534, "largest_force_left_eV_per_angstrom": 0.055, "dopants": {"Al": {"effective_coordination_number": 4.11, "oxygen_bond_angstrom": 1.786, "share_of_its_oxygens_on_Si": 0.31, "share_of_its_oxygens_on_Hf": 0.65}}, "Si_O_Si_bridges": 43, "oxygens_on_one_Si": 10, "O_O_bonds": 0}, "structure_from_the_learned_potentials": {"cell_angstrom": [10.5, 10.5, 29.0], "elements": "O O O O O O O O O O Si O O Si O Si O Si Si Si O O Si O Si Si O O O O O O O O O Si Si Si Si O O O O Si Si Si Si O O O O O O Si O Si Si Si O Si Si O O O Si O O O O O O O O O Hf O O Hf O O O O Hf Hf O Hf Hf O O O O O O O Hf Hf Hf O O O Hf O O O O Hf O O O O O Hf Hf O O O O Hf O O O Hf Hf O O Hf Hf O O O Hf O Hf O O Hf Hf O Hf O Hf O O O Al Al Al O O Al O O O O Al Al O O Al O O O Al O", "tags": "11111101011001100110110011000111111010000000110010101101010001010100000021221212222211112112111112211221111222121222221121212211222221111121221111111111111111111111", "positions_angstrom": [[1.853, 6.416, 12.617], [1.134, 9.562, 14.653], [9.049, 9.808, 10.849], [1.176, 0.377, 10.303], [10.22, 5.225, 11.34], [0.511, 7.825, 17.995], [4.453, 9.65, 7.05], [10.09, 2.065, 13.753], [8.537, 1.467, 6.602], [8.511, 7.14, 10.786], [3.458, 6.242, 12.509], [7.376, 3.233, 5.289], [0.946, 4.693, 7.29], [5.507, 5.149, 14.199], [5.503, 0.222, 10.882], [6.876, 3.673, 9.212], [5.668, 2.308, 6.814], [4.33, 0.773, 11.932], [1.788, 1.897, 10.49], [7.638, 4.477, 6.33], [7.676, 4.637, 10.279], [6.973, 2.116, 9.69], [7.037, 1.801, 6.074], [3.736, 7.984, 9.109], [1.036, 2.536, 13.27], [10.251, 10.236, 9.829], [4.227, 7.091, 6.702], [0.634, 2.072, 6.882], [2.06, 8.692, 7.184], [7.344, 8.494, 12.668], [5.383, 6.118, 15.528], [3.882, 6.099, 10.931], [4.469, 7.538, 13.275], [0.906, 2.526, 11.659], [10.041, 8.29, 12.63], [10.15, 5.696, 7.314], [8.738, 8.452, 11.735], [1.544, 3.213, 7.62], [5.978, 0.838, 9.461], [6.539, 0.26, 5.697], [0.088, 8.867, 9.016], [5.784, 6.479, 8.679], [7.687, 3.846, 7.828], [4.573, 2.698, 7.94], [6.097, 7.47, 12.506], [4.777, 7.011, 9.882], [0.469, 8.68, 7.434], [9.09, 5.178, 6.189], [5.753, 7.706, 10.948], [5.279, 3.87, 8.854], [1.355, 2.398, 18.113], [10.352, 9.984, 6.658], [4.035, 5.051, 13.436], [9.126, 2.171, 15.028], [9.738, 0.863, 8.789], [0.495, 5.424, 12.778], [5.798, 6.813, 7.072], [8.992, 5.66, 10.337], [4.536, 1.378, 8.895], [9.944, 0.983, 7.188], [3.575, 8.362, 7.52], [6.463, 6.0, 13.11], [6.461, 5.6, 6.243], [2.163, 1.61, 13.942], [6.073, 9.755, 6.913], [5.094, 1.434, 13.195], [9.519, 5.755, 8.807], [6.605, 8.215, 6.761], [3.15, 3.108, 7.279], [6.627, 10.364, 8.329], [1.504, 2.949, 9.207], [10.481, 7.232, 6.917], [4.542, 1.421, 21.894], [9.785, 8.046, 20.076], [1.04, 8.142, 23.284], [1.037, 9.396, 21.7], [5.934, 8.671, 15.831], [6.288, 5.558, 22.183], [2.705, 2.916, 20.105], [1.042, 6.671, 21.896], [6.288, 4.183, 23.654], [8.036, 9.398, 21.701], [9.789, 5.559, 22.184], [4.541, 2.89, 23.285], [8.844, 9.088, 15.11], [1.036, 4.047, 19.442], [10.111, 1.328, 18.107], [9.874, 5.278, 20.116], [8.039, 6.674, 21.893], [4.307, 2.133, 18.333], [2.785, 0.116, 19.981], [1.042, 4.145, 21.704], [5.051, 7.468, 18.82], [8.036, 4.852, 18.156], [9.513, 6.569, 18.649], [0.962, 9.104, 19.552], [1.616, 8.63, 16.445], [2.791, 1.743, 23.711], [2.789, 4.184, 23.662], [2.716, 8.06, 19.384], [8.037, 3.553, 19.64], [9.785, 1.744, 23.711], [2.791, 6.994, 23.711], [6.216, 2.627, 19.762], [9.122, 3.731, 15.569], [6.401, 6.052, 18.094], [0.236, 5.172, 17.634], [6.289, 9.434, 23.659], [8.04, 1.426, 21.885], [4.54, 6.673, 21.892], [3.528, 9.498, 15.312], [9.787, 0.308, 22.184], [4.506, 3.819, 19.601], [6.288, 6.992, 23.71], [9.789, 6.994, 23.71], [4.545, 9.397, 21.699], [4.536, 4.146, 21.702], [2.789, 0.308, 22.184], [1.179, 10.245, 17.837], [9.93, 2.786, 19.674], [1.038, 1.421, 21.9], [4.403, 9.185, 19.601], [4.541, 8.142, 23.283], [9.79, 0.038, 19.817], [2.79, 9.435, 23.652], [8.039, 2.892, 23.28], [6.176, 1.181, 18.22], [8.282, 6.876, 16.687], [8.039, 4.15, 21.698], [6.294, 1.741, 23.708], [8.039, 8.143, 23.285], [9.788, 4.186, 23.655], [6.292, 0.306, 22.183], [2.727, 5.427, 19.756], [4.564, 5.106, 18.02], [9.708, 5.557, 15.789], [8.113, 9.243, 19.604], [5.67, 1.176, 16.104], [1.039, 2.894, 23.288], [6.283, 10.332, 19.966], [2.79, 5.556, 22.188], [9.784, 9.435, 23.656], [7.671, 9.763, 17.707], [6.253, 5.176, 20.003], [4.494, 7.639, 15.371], [2.523, 10.405, 13.96], [2.73, 1.587, 18.915], [0.471, 7.31, 15.496], [7.735, 1.609, 14.549], [4.944, 10.115, 16.154], [8.054, 1.924, 18.271], [1.196, 4.146, 13.522], [4.662, 10.119, 17.89], [3.224, 7.354, 16.736], [10.224, 8.514, 14.313], [7.724, 8.651, 16.261], [6.008, 3.736, 14.641], [9.794, 1.302, 16.231], [3.459, 6.58, 18.48], [3.412, 10.072, 12.514], [9.852, 5.858, 13.832], [7.614, 7.385, 19.091], [6.085, 2.014, 14.498], [3.307, 1.779, 11.082]]}, "structure_after_r2SCAN": {"cell_angstrom": [10.5, 10.5, 29.0], "elements": "O O O O O O O O O O Si O O Si O Si O Si Si Si O O Si O Si Si O O O O O O O O O Si Si Si Si O O O O Si Si Si Si O O O O O O Si O Si Si Si O Si Si O O O Si O O O O O O O O O Hf O O Hf O O O O Hf Hf O Hf Hf O O O O O O O Hf Hf Hf O O O Hf O O O O Hf O O O O O Hf Hf O O O O Hf O O O Hf Hf O O Hf Hf O O O Hf O Hf O O Hf Hf O Hf O Hf O O O Al Al Al O O Al O O O O Al Al O O Al O O O Al O", "tags": "11111101011001100110110011000111111010000000110010101101010001010100000021221212222211112112111112211221111222121222221121212211222221111121221111111111111111111111", "positions_angstrom": [[1.794, 6.587, 12.532], [0.998, 9.812, 14.479], [8.918, 9.837, 10.739], [1.068, 0.426, 10.428], [10.219, 5.287, 11.27], [0.312, 8.078, 17.798], [4.453, 9.65, 7.05], [10.054, 2.268, 13.641], [8.537, 1.467, 6.602], [8.425, 7.15, 10.756], [3.39, 6.384, 12.473], [7.376, 3.233, 5.289], [0.946, 4.693, 7.29], [5.39, 5.368, 14.248], [5.488, 0.241, 10.888], [6.876, 3.673, 9.212], [5.668, 2.308, 6.814], [4.284, 0.855, 11.85], [1.738, 1.938, 10.489], [7.638, 4.477, 6.33], [7.656, 4.648, 10.281], [6.972, 2.116, 9.689], [7.037, 1.801, 6.074], [3.736, 7.984, 9.109], [1.016, 2.748, 13.237], [10.212, 10.236, 9.827], [4.227, 7.091, 6.702], [0.634, 2.072, 6.882], [2.06, 8.692, 7.184], [7.29, 8.585, 12.622], [5.307, 6.413, 15.537], [3.892, 6.122, 10.944], [4.397, 7.705, 13.209], [0.956, 2.713, 11.634], [9.981, 8.391, 12.502], [10.15, 5.696, 7.314], [8.648, 8.498, 11.642], [1.544, 3.213, 7.62], [5.978, 0.838, 9.461], [6.539, 0.26, 5.697], [0.088, 8.867, 9.016], [5.784, 6.479, 8.679], [7.687, 3.846, 7.828], [4.573, 2.698, 7.94], [6.034, 7.588, 12.47], [4.776, 7.016, 9.862], [0.469, 8.68, 7.434], [9.09, 5.178, 6.189], [5.725, 7.77, 10.91], [5.279, 3.87, 8.854], [1.085, 2.71, 17.858], [10.352, 9.984, 6.658], [3.913, 5.271, 13.521], [8.96, 2.422, 14.794], [9.738, 0.863, 8.789], [0.453, 5.581, 12.696], [5.798, 6.813, 7.072], [8.953, 5.683, 10.31], [4.536, 1.378, 8.895], [9.944, 0.983, 7.188], [3.575, 8.362, 7.52], [6.37, 6.139, 13.14], [6.461, 5.6, 6.243], [2.13, 1.818, 13.922], [6.073, 9.755, 6.913], [4.971, 1.619, 13.093], [9.519, 5.755, 8.807], [6.605, 8.215, 6.761], [3.15, 3.108, 7.279], [6.627, 10.364, 8.329], [1.504, 2.949, 9.207], [10.481, 7.232, 6.917], [4.268, 1.789, 21.619], [9.5, 8.38, 19.813], [0.766, 8.51, 23.008], [0.764, 9.764, 21.425], [5.794, 8.952, 15.622], [6.015, 5.925, 21.908], [2.449, 3.265, 19.83], [0.768, 7.038, 21.621], [6.014, 4.55, 23.378], [7.762, 9.766, 21.426], [9.516, 5.927, 21.908], [4.268, 3.258, 23.01], [8.711, 9.456, 14.892], [0.765, 4.378, 19.169], [9.838, 1.647, 17.891], [9.575, 5.616, 19.851], [7.765, 7.041, 21.618], [4.064, 2.468, 18.072], [2.529, 0.468, 19.706], [0.769, 4.512, 21.428], [4.8, 7.798, 18.588], [7.762, 5.192, 17.851], [9.242, 6.909, 18.391], [0.698, 9.423, 19.302], [1.426, 8.884, 16.265], [2.518, 2.11, 23.436], [2.515, 4.551, 23.387], [2.471, 8.412, 19.111], [7.772, 3.928, 19.372], [9.511, 2.112, 23.436], [2.518, 7.362, 23.436], [5.962, 2.974, 19.537], [8.93, 3.966, 15.361], [6.135, 6.402, 17.762], [0.006, 5.452, 17.426], [6.015, 9.802, 23.384], [7.766, 1.794, 21.61], [4.266, 7.04, 21.617], [3.394, 9.716, 15.155], [9.513, 0.676, 21.909], [4.261, 4.156, 19.348], [6.014, 7.359, 23.435], [9.516, 7.362, 23.434], [4.272, 9.765, 21.423], [4.263, 4.513, 21.427], [2.515, 0.676, 21.908], [0.895, 10.529, 17.595], [9.667, 3.137, 19.429], [0.765, 1.788, 21.625], [4.148, 9.526, 19.334], [4.267, 8.51, 23.008], [9.523, 0.374, 19.59], [2.516, 9.803, 23.377], [7.766, 3.26, 23.004], [5.937, 1.532, 18.005], [8.097, 7.21, 16.418], [7.766, 4.518, 21.422], [6.02, 2.109, 23.433], [7.765, 8.51, 23.009], [9.514, 4.553, 23.38], [6.018, 0.673, 21.908], [2.464, 5.792, 19.549], [4.285, 5.432, 17.793], [9.498, 5.802, 15.594], [7.85, 9.566, 19.346], [5.579, 1.438, 15.906], [0.766, 3.261, 23.012], [6.029, 10.674, 19.707], [2.517, 5.923, 21.913], [9.511, 9.803, 23.381], [7.506, 10.103, 17.457], [6.005, 5.519, 19.728], [4.338, 7.912, 15.216], [2.419, 10.611, 13.832], [2.48, 1.94, 18.644], [0.261, 7.58, 15.323], [7.608, 1.915, 14.166], [4.814, 10.4, 15.924], [7.798, 2.287, 18.042], [1.156, 4.35, 13.517], [4.458, 10.439, 17.636], [3.022, 7.593, 16.51], [10.077, 8.802, 14.149], [7.585, 8.981, 16.02], [5.848, 3.956, 14.726], [9.491, 1.528, 16.036], [3.216, 6.898, 18.266], [3.338, 10.186, 12.442], [9.749, 6.02, 13.669], [7.345, 7.728, 18.788], [5.965, 2.272, 14.335], [3.276, 1.833, 10.993]]}, "run_times": ["melt and quench of 2 cells with the learned potential PET-MAD, 64 runs (164 atoms): 2,243 to 5,578 s each on 4 vCPUs (AMD EPYC, Intel Xeon).", "r²SCAN relaxation, 128 runs (164 atoms): 92 to 671 s each on 16 vCPUs (AMD EPYC, Intel Xeon).", "HSE06 single point, 4 runs (164 atoms): 344 to 856 s each on 16 vCPUs (AMD EPYC, Intel Xeon)."]}